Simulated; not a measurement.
{"formula": "Ca5Ga6O14", "space_group": "Cmc2_1", "property": "quasiparticle band gap", "method": {"name": "G₀W₀ from r²SCAN, without phonons or spin–orbit coupling, but for the values that name the coupling", "program": "dft", "known_error": "In our tests on 25 oxides such as SnO₂, CaO and LaAlO₃, G₀W₀ from r²SCAN missed 12 measured band gaps by 0.4 eV on average, either way, and lay 0.3 above 13 edges of absorption."}, "notes": ["For the gap with spin–orbit coupling, each band edge is moved as the coupling moves it in r²SCAN.", "Excitons absorb light below this gap: by some tens of meV in a covalent semiconductor, by up to several tenths of an eV in an oxide, and by 1 to 4 eV where molecular ions or separate groups, such as NO₂⁻ or VO₄³⁻, hold them.", "The DFT code gives the quasiparticle levels, and our own scripts extrapolate them in plane waves and k-points and interpolate them onto a denser mesh of k-points.", "Coordinates of k are in the reciprocal axes of the conventional cell."], "caution": "Some of these results are doubtful; see the notes after them.", "structure": {"cell": {"a": 11.49, "b": 11.269, "c": 10.473}, "sites": [["Ca", "4a", 0, 0.0268, 0], ["Ca", "8b", 0.1427, 0.316, 0.0452], ["Ca", "8b", 0.1586, 0.3999, 0.4974], ["Ga", "4a", 0, 0.1997, 0.3049], ["Ga", "4a", 0, 0.4997, 0.2799], ["Ga", "8b", 0.1437, 0.1453, 0.7371], ["Ga", "8b", 0.244, 0.097, 0.2687], ["O", "4a", 0, 0.1129, 0.6723], ["O", "4a", 0, 0.2005, 0.1314], ["O", "4a", 0, 0.3534, 0.3672], ["O", "4a", 0, 0.4884, 0.1082], ["O", "8b", 0.1253, 0.1245, 0.3794], ["O", "8b", 0.1263, 0.4342, 0.8665], ["O", "8b", 0.1608, 0.1494, 0.9096], ["O", "8b", 0.2138, 0.2781, 0.6626], ["O", "8b", 0.2346, 0.028, 0.654]], "relaxed_in": "r²SCAN", "starting_structure": "a calculated one from the Materials Project"}, "values": {"band_gap_eV": 5.82, "gap_type": "direct, or nearly so", "valence_top_at": "Γ", "conduction_bottom_at": "Γ", "least_direct_gap_eV": 5.82, "numerical_error_eV": 0.08, "quasiparticle_weight_at_valence_top": 0.78, "quasiparticle_weight_at_conduction_bottom": 0.85, "gap_between_the_same_states_in_r²SCAN_eV": 3.83, "gap_between_the_same_states_with_bare_exchange_eV": 13.1, "band_gap_with_spin_orbit_eV": 5.81, "least_direct_gap_with_spin_orbit_eV": 5.81}, "ground_state": {"method": "r²SCAN", "program": "dft", "energy_above_hull_meV_per_atom": 2, "band_gap_eV": 3.83, "magnetic_order": "none"}, "notes_on_the_results": {"notes": ["Other k-points, in another valley or along a flat band, lie so near an edge in energy that whether the gap is direct is too close to tell. Taken at face value, the valence band is 0.01 eV lower at the zone-boundary point k = (1, 0, 0) than at Γ.", "On 8 k-points, with the screening and the empty bands cut off at 100 eV, G₀W₀'s gap is an unconverged 5.37 eV. Extrapolating the mesh, from 4 and 8 points, changes that by −0.01 eV. Extrapolating the basis, by runs with harder PAW files and cutoffs of up to 260 eV on a coarser mesh, and by a remainder that is fitted to higher cutoffs in small cells, changes it by +0.45 eV. The numerical error is about ±0.08 eV, mostly from the basis.", "Spin–orbit coupling changes r²SCAN's gap by under 0.02 eV."]}, "run_times": {"this_property": ["G₀W₀@r²SCAN quasiparticle energies with their ground state, 3 runs (50 atoms): from 32 s (1 k-point, 1,917 bands, 105 eV screening cutoff) to 57 s (1 k-point, 3,523 bands, 165 eV screening cutoff) on 16 vCPUs, summing to 2.1 min.", "G₀W₀@r²SCAN quasiparticle energies with their ground state, 2 runs (50 atoms): 78 s (8 k-points, 1,752 bands, 100 eV screening cutoff) and 1.9 min (1 k-point, 6,715 bands, 260 eV screening cutoff) on 60 vCPUs (Intel Xeon).", "G₀W₀@r²SCAN quasiparticle energies with their ground state (50 atoms, 1 k-point, 1,752 bands, 100 eV screening cutoff): 80 s on 4 vCPUs (Intel Xeon).", "r²SCAN single point with band energies (50 atoms, 16 k-points, bands at 1 k-point): 24 s on 4 vCPUs (Intel Xeon 6975P-C).", "r²SCAN+SOC single point with band energies (50 atoms, 16 k-points, with a search for the band edges over many further k-points): 6 s on one H100 GPU.", "Together these used 3.8 vCPU-hours and 6 s of an H100."]}}